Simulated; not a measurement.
{"formula": "Rb2PdI3Br", "space_group": "Amm2", "property": "spin–orbit splittings at the band edges", "method": {"name": "r²SCAN with spin–orbit coupling", "program": "dft", "known_error": "In our tests on 11 semiconductors with no atom heavier than tellurium, r²SCAN's split-off energies were typically 5% under the measured ones (in Carrier and Wei, arXiv:cond-mat/0403409), while its gaps are usually too narrow, and its spin splittings have had only one test against measurement (Sakano et al., arXiv:1205.3005)."}, "notes": ["The bands, and so the gap, were made self-consistent with spin–orbit coupling, with no atom moved.", "Coordinates of k are in the reciprocal axes of the conventional cell."], "caution": "The crystal's structure or ground state is in some doubt; see the notes after the results.", "values": {"r²SCAN_gap_without_the_coupling_eV": 1.13, "r²SCAN_gap_with_the_coupling_eV": 1.03, "valence_top_at": "near k = (0, 0.04, 0)", "conduction_bottom_at": "zone-boundary point k = (0, 0, 1)", "valence_spin_splitting_meV": 7, "valence_spin_splitting_coefficient_α_eV_Å": 0.15, "conduction_spin_splitting_meV": 0, "conduction_spin_splitting_coefficient_α_eV_Å": "under 0.05"}, "structure": {"cell": {"a": 4.659, "b": 10.761, "c": 11.609}, "sites": [["Rb", "4d", 0, 0.2346, 0], ["Pd", "2b", 0.5, 0, 0.2491], ["I", "2b", 0.5, 0, 0.4736], ["I", "4e", 0.5, 0.2455, 0.2493], ["Br", "2b", 0.5, 0, 0.0338]], "relaxed_in": "r²SCAN+rVV10", "starting_structure": "a calculated one from the Open Quantum Materials Database"}, "ground_state": {"method": "r²SCAN+rVV10", "program": "dft", "energy_above_hull_meV_per_atom": 32, "magnetic_order": "none"}, "notes_on_the_results": {"notes": ["Without the coupling, neither edge is a threefold level that lies clear of the other bands, so no split-off energy is given.", "Spins at the valence edge: the band's two branches lie 7.2 meV apart. The edge lies 0.024 Å⁻¹ from Γ, where time reversal makes them meet, and 1.8 meV higher than the band there. Near Γ they part by 2αk, with a linear coefficient α of 0.15 eV Å along [0 1 0] and next to nothing across it. The spins turn the opposite way to k as k goes round the point, in Dresselhaus's pattern. Their component along any one axis makes up at most 51% of their squared length, with each direction of k weighted by its splitting squared. Rashba's pattern makes up 0% of the spins' squared length, with the same weights.", "Spins at the conduction edge: the band's two branches lie within 1 meV of each other. Near the zone-boundary point k = (0, 0, 1) they have no splitting that is linear in k, or one with a coefficient under 0.05 eV Å. The fit gives about 0.009, which is too small to be resolved here.", "The remaining notes are on the crystal's structure and ground state.", "In our tests on compounds of Rh, Ir, Pd, Pt or Au with oxygen or a halogen, so narrow a gap in r²SCAN+rVV10 was typically 45 to 65% narrower than HSE06's, which may itself be too wide."]}, "run_times": {"this_property": ["r²SCAN single point, 2 runs (7 atoms): 13 s (45 k-points) and 28 s (128 k-points) on 4 vCPUs (Intel Xeon).", "r²SCAN single point with band energies, 2 runs (7 atoms, 45 k-points): 16 s (bands at 8 k-points) and 30 s (bands at 54 k-points) on 4 vCPUs (Intel Xeon).", "r²SCAN+SOC single point with band energies (7 atoms, 45 k-points, with a search for the band edges over many further k-points): 38 s on 16 vCPUs (Intel Xeon).", "Together these used 16 vCPU-minutes."]}}